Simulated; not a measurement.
{"formula": "K3Gd(BH4)6", "space_group": "P2_1/c", "property": "Bader charges", "method": {"name": "r²SCAN, with Bader's analysis of the density", "program": "our DFT code", "known_error": "In our tests on over 100 crystals, our DFT code's and VASP's mean charges of an element differed by 0.01 e in the median, and by about 0.3 e at most, in perchlorates, where our DFT code's match a calculation with all the electrons."}, "notes": ["A Bader charge is not an oxidation state: in a salt it's usually smaller, and in an alloy it also counts how the atoms share the space.", "Our own script averages the atoms' charges, and gives any maximum of the density on a bond between two like atoms of a non-metal or metalloid to those atoms.", "The remaining notes are on the crystal's structure and ground state.", "The gap in r²SCAN is typically 20 to 30% too narrow, by our tests.", "r²SCAN can choose the wrong magnetic order, or give one to a crystal that really has none."], "caution": "The crystal's structure or ground state is in some doubt; see the notes after the results.", "structure": {"cell": {"a": 7.705, "b": 8.181, "c": 13.704, "beta": 123.99}, "sites": [["K", "2a", 0, 0, 0], ["K", "4e", 0.2493, -0.0754, 0.7627], ["Gd", "2d", 0.5, 0, 0.5], ["B", "4e", 0.1361, 0.6729, 0.9332], ["B", "4e", 0.2722, 0.2065, 0.9395], ["B", "4e", 0.4015, 0.5277, 0.7693], ["H", "4e", 0.0023, 0.7349, 0.8405], ["H", "4e", 0.0835, 0.2828, 0.3871], ["H", "4e", 0.1454, 0.5256, 0.9179], ["H", "4e", 0.2846, 0.5712, 0.7993], ["H", "4e", 0.1019, 0.688, 0.0089], ["H", "4e", 0.3065, 0.7361, 0.9672], ["H", "4e", 0.3309, 0.0654, 0.9596], ["H", "4e", 0.3536, 0.2236, 0.535], ["H", "4e", 0.328, 0.2294, 0.3801], ["H", "4e", 0.4324, 0.6416, 0.7241], ["H", "4e", 0.3267, 0.0902, 0.2056], ["H", "4e", 0.5706, 0.4852, 0.8573]], "relaxed_in": "r²SCAN", "starting_structure": "a calculated one from the Materials Project"}, "values": {"mean_charges_e": {"K": 0.88, "Gd": 2.07, "B": 1.79, "H": -0.65}, "mean_basin_volumes_Å3": {"K": 21.9, "Gd": 15.3, "B": 3.7, "H": 10.6}}, "ground_state": {"method": "r²SCAN", "program": "our DFT code", "energy_above_hull_meV_per_atom": 5, "magnetic_order": "ferromagnetic", "kind_of_order_is_decided_in_this_method": false}, "notes_on_the_results": {"notes": ["The remaining notes are on the crystal's structure and ground state.", "The crystal's relaxation moved far from the starting structure.", "The magnetic order is undecided, since the lowest states are too close to rank with confidence. The spins lie 7.7 Å or more apart and hardly couple, so they would be paramagnetic at all but the lowest temperatures."]}, "run_times": {"this_property": ["Our DFT code, r²SCAN single point with Bader charges (68 atoms, 60 k-points, spin-polarised): 60 s on 16 vCPUs (AMD EPYC)."]}}